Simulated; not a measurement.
{"formula": "Sn2VF6", "space_group": "C2/c", "property": "magnetic ground state among collinear orders", "method": {"name": "r²SCAN+U (U = 1 eV on V)", "program": "dft", "known_error": "On oxides and halides with a U in our tests, it told rightly whether a magnet has a net moment or is an antiferromagnet in 158 of 184, missed measured ordered moments by 0.3 μB on average, and gave an order to 10 of 11 that really have none. Its competing phases and elements may have used any of our builds. Put on one zero, their energies agreed within 0.13 meV per atom in nine of ten, but about one magnetic run in fifty ended in another state."}, "notes": ["The moments are spins alone, and a site's is that within a sphere whose radius is about 0.4 of its atom's shortest bond.", "The values with spin–orbit coupling rest on a further run, with no atom moved and the spins started along c. All the others leave it out.", "In our tests on five chlorides and bromides, the gap in r²SCAN with a U was up to 1.5 eV too narrow. We have tested no fluoride, whose gap may be several eV too narrow."], "caution": "Some of these results are doubtful; see the notes after them.", "structure": {"cell": {"a": 9.274, "b": 11.608, "c": 5.293, "beta": 102.8}, "sites": [["Sn", "8f", 0.1512, 0.1218, 0.0961], ["V", "4e", 0, 0.4238, 0.25], ["F", "8f", 0.1083, 0.1507, 0.4618], ["F", "8f", 0.1252, 0.4436, 0.6267], ["F", "8f", 0.1365, 0.3044, 0.097]], "relaxed_in": "r²SCAN+U (U = 1 eV on V)", "starting_structure": "a calculated one from the Alexandria database"}, "values": {"magnetic_order": "antiferromagnetic", "kind_of_order_is_decided_in_this_method": true, "net_moment_μB_per_formula_unit": 0.0, "site_moments_μB": {"V": [2.29, -2.29]}, "with_spin_orbit": {"sizes_of_spin_moments_μB": {"V": 2.28}}, "without_it_on_the_same_k_points": {"sizes_of_spin_moments_μB": {"V": 2.29}}, "list_of_orders": [{"order": "spins opposed in all of the V–V pairs at 3.22 Å and half at 6.23 Å", "energy_meV_per_magnetic_atom": -7.6}, {"order": "the ground state's order (spins opposed in all of the V–V pairs at 3.22 Å and all at 6.23 Å)", "energy_meV_per_magnetic_atom": -7.6}, {"order": "spins opposed in all of the V–V pairs at 3.22 Å and none at 6.23 Å", "energy_meV_per_magnetic_atom": -7.6}, {"order": "spins opposed in half of the V–V pairs at 3.22 Å and half at 6.23 Å", "energy_meV_per_magnetic_atom": -3.8}, {"order": "parallel spins", "energy_meV_per_magnetic_atom": 0}]}, "ground_state": {"method": "r²SCAN+U", "program": "dft", "energy_above_hull_meV_per_atom": 90}, "notes_on_the_results": {"notes": ["By their coarse meshes of k-points, the list's energies can be several meV off.", "In a separate calculation of its elastic constants at 0 K, a strain lowered the structure's energy, so it came out mechanically unstable. These values are for it undistorted.", "The crystal's relaxation moved far from the starting structure.", "Spins are opposed in all of the V–V pairs at 3.18 Å. The spins form alternating (001) layers, 2.6 Å apart.", "This is the lowest state found from 11 collinear starts. The list's distances and energies, per V, are from rougher runs with fewer k-points, on the structure relaxed from parallel spins. With the two compared states relaxed and with the full k-points, this state lies 10.2 meV per V below parallel spins. The list leaves out further states, from −3.8 up."]}}